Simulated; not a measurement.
{"formula": "Sc5GeTe4", "space_group": "I4/m", "property": "relaxed structure and formation energy", "method": {"name": "r²SCAN", "program": "dft", "known_error": "On compounds other than oxides and halides in our tests, it missed measured formation enthalpies by 0.06 eV per atom and volumes by 1.6% on average. Its competing phases and elements may have used any of our builds. Put on one zero, their energies agreed within 0.13 meV per atom in nine of ten, but about one magnetic run in fifty ended in another state."}, "notes": ["A learned potential took the relaxation's first steps, and DFT finished it. No distortion of lower symmetry was looked for, except any that an order of spins or orbitals brings, so the crystal may be unstable against one.", "The values with spin–orbit coupling rest on a further run, with no atom moved. All the others leave it out.", "The hull is built from a list of measured and predicted phases of these elements, in the same method. Most of those were relaxed by a learned potential and then loosely by DFT, which in a few left the potential's cell as it was.", "In our tests the cohesive energies of 22 transition metals missed by 0.4 eV per atom on average, and a compound carries its elements' errors in proportion.", "The states at the Fermi level are averaged over about 0.1 eV.", "A label such as Sc1 counts that element's sites, in the structure's order.", "The formation energy is relative to hcp Sc (ferromagnetic in r²SCAN, unlike the real metal; the moments lower that metal by about 40 meV per Sc atom), diamond Ge and trigonal Te.", "Our list of phases has no other structure of this formula, so none was compared."], "structure": {"cell": {"a": 9.238, "c": 5.797}, "sites": [["Sc", "2a", 0, 0, 0], ["Sc", "8h", 0.2298, 0.4061, 0], ["Ge", "2b", 0, 0, 0.5], ["Te", "8h", 0.0932, 0.695, 0]], "relaxed_in": "r²SCAN", "before_relaxation": {"source": "a calculated one from the Alexandria database", "space_group": "I4/m", "cell": {"a": 9.252, "c": 5.79}, "sites": [["Sc", "2a", 0, 0, 0], ["Sc", "8h", 0.2297, 0.4039, 0], ["Ge", "2b", 0, 0, 0.5], ["Te", "8h", 0.0918, 0.6939, 0]]}}, "values": {"formation_energy_eV_per_atom": -1.27, "energy_above_hull_meV_per_atom": 26, "cohesive_energy_eV_per_atom": 4.58, "band_gap_eV": 0.0, "states_at_fermi_level_per_eV_per_atom": 0.64, "unenhanced_sommerfeld_coefficient_mJ_per_K2_per_mol_of_atoms": 1.5, "density_g_per_cm3": 5.42, "volume_Å3_per_atom": 24.74, "magnetic_order": "none", "list_of_orders": [{"order": "parallel spins", "energy_meV_per_magnetic_atom": -0.9}, {"order": "no moments", "energy_meV_per_magnetic_atom": 0}], "formation_energy_with_spin_orbit_eV_per_atom": -1.263, "band_gap_with_spin_orbit_eV": 0.0, "states_at_fermi_level_with_spin_orbit_per_eV_per_atom": 0.64, "dimensions_of_bonding": 3, "is_polar": false, "nearest_neighbours_Å": {"Sc–Ge": 2.64, "Sc–Te": 2.92}, "neighbours": {"Sc1": "2 Ge at 2.90 Å and 4 Te at 2.95 Å", "Sc2": "1 Ge at 2.64 Å and 5 Te at 2.92 to 3.13 Å", "Ge": "6 Sc (4 at 2.64 and 2 at 2.90 Å) [octahedron]", "Te": "6 Sc at 2.92 to 3.13 Å"}, "shortest_distances_of_other_pairs_Å": {"Sc–Sc": 3.74}, "lowest_mixture_of_other_formulas": [{"formula": "Sc7Te8", "space_group": "P-1", "share_of_atoms": 0.6, "formation_energy_eV_per_atom": -1.411, "structure_is_from": "our own calculations"}, {"formula": "Sc3GeTe2", "space_group": "Fddd", "share_of_atoms": 0.24, "formation_energy_eV_per_atom": -1.263, "structure_is_from": "Alexandria"}, {"formula": "Sc5Ge3", "space_group": "P6_3/mcm", "share_of_atoms": 0.16, "formation_energy_eV_per_atom": -0.919, "structure_is_from": "the Materials Project"}], "energy_above_that_mixture_meV_per_atom": 26}, "notes_on_the_results": {"notes": ["Through its 4 Te, Sc1 shares edges with 4 Sc, and corners with 12 Sc (Sc–Te–Sc 84 to 172°). Through its 5 Te, Sc2 shares edges with 8 Sc, and corners with 9 Sc (Sc–Te–Sc 78 to 176°). That count leaves out Ge.", "The relaxed crystal is itself among the listed phases, one from Alexandria.", "This is the lowest state found from nine collinear starts. The list's distances and energies, per magnetic atom, are from rougher runs with fewer k-points, on the structure relaxed from parallel spins. The differences below zero are too small for those runs to tell, and the lowest had no final run. The atoms that count as magnetic here are 4/5 of the Sc."]}, "run_times": {"relaxation_and_ground_state": ["The learned potential PET-MAD, first guess at the structure, which DFT may not use (10 atoms): 10 s on 4 vCPUs (Intel Xeon).", "r²SCAN single point, 7 runs (10 atoms): from 9 s (160 k-points, light settings) to 22 s (160 k-points, spin-polarised, light settings) on 4 vCPUs (AMD EPYC), summing to 97 s.", "r²SCAN single point, 8 runs (spin-polarised): from 14 s (20 atoms, 80 k-points, light settings) to 33 s (20 atoms, 96 k-points, light settings) on 16 vCPUs (AMD EPYC), summing to 3.1 min.", "r²SCAN relaxation (10 atoms, 160 k-points, 5 steps): 10 s on 16 vCPUs (AMD EPYC).", "r²SCAN single point with band energies (10 atoms, 180 k-points, bands at 125 k-points): 11 s on 16 vCPUs (AMD EPYC).", "r²SCAN single point with density of states (10 atoms, 5×5×5 k-mesh, 10×10×10 k-mesh for the density of states): 9 s on 16 vCPUs (AMD EPYC).", "r²SCAN+SOC single point with density of states (10 atoms, 5×5×5 k-mesh, 10×10×10 k-mesh for the density of states): 25 s on 16 vCPUs (AMD EPYC).", "Together these used 71 vCPU-minutes."]}}